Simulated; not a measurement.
{"formula": "LiEuIrH6", "space_group": "F-43m", "property": "refractive index and optical absorption", "method": {"name": "r²SCAN by independent particles, moved to HSE06's gap, without excitons, local fields, phonons or spin–orbit coupling", "program": "dft", "known_error": "Our tests don't cover a spectrum that fails its checks."}, "notes": ["The remaining notes are on the crystal's structure and ground state.", "r²SCAN can make the volume of a compound of divalent Eu 5% too small.", "r²SCAN puts europium's filled 4f states too high, so the real gap may be much wider than r²SCAN's.", "r²SCAN can choose the wrong magnetic order, or give one to a crystal that really has none."], "caution": "Some of these results are doubtful; see the notes after them.", "values": {"refractive_index_at_589_nm": null, "onset_of_direct_absorption_at_1_per_μm_eV": null}, "structure": {"cell": {"a": 7.211}, "sites": [["Li", "4a", 0, 0, 0], ["Eu", "4b", 0.5, 0.5, 0.5], ["Ir", "4c", 0.25, 0.25, 0.25], ["H", "24g", 0.018, 0.25, 0.25]], "relaxed_in": "r²SCAN", "starting_structure": "a calculated one, made by putting other elements into a structure from the Materials Project or the Crystallography Open Database and relaxing it with the learned potential PET-OMat"}, "ground_state": {"method": "r²SCAN", "program": "dft", "energy_above_hull_meV_per_atom": 0, "magnetic_order": "ferromagnetic"}, "notes_on_the_results": {"notes": ["The unshifted direct gap is under 0.15 eV. The dipoles grow as one over that gap, and a shift doesn't shrink them, so the absorption near the edge can be far too high. So none of the figures in these notes is given as a value.", "Optical spectrum by independent particles, in the DFT code with r²SCAN, without excitons, local fields, phonons or spin–orbit coupling. Every transition is moved up by 1.54 eV, which makes the least direct gap 1.63 eV, as in HSE06. That is also its band gap, to within 0.02 eV.", "The transition across r²SCAN's least direct gap, at X, is weak: its Kane energy 2|p|²/m is 0.07 eV, as a mean over polarisations. That is summed over the 6 transitions within about 0.03 eV of the lowest. No transition at that point up to 3.0 eV higher has a mean Kane energy of 1 eV. But absorption is strong just above that gap, from transitions at other k-points, so this one doesn't describe the edge, which is given no Kane energy.", "Averaged over polarisations, absorption reaches 1 per μm (10⁴ cm⁻¹) at 1.63 eV, which is 0.01 eV above the band gap of 1.62 eV, and 10 per μm at 1.65 eV. At 589 nm (2.10 eV) it is 22 per μm.", "Up to 9 eV, the mean ε₂, smoothed by 0.1 eV, has 5 peaks, of which the lowest in energy and the most prominent are 5.5 at 1.8 eV, 1.1 at 3.7 eV, 1.8 at 4.5 eV and 7.7 at 7.7 eV.", "With the ions held, the mean permittivity is 5.60 in the static limit, for a long-wave index of 2.37. At 589 nm the refractive index is 2.07. That photon's energy lies above the direct gap, so the index there is the real part of a complex one, and can change fast with the wavelength. The index doesn't rise from 656 nm to 486, where it is 2.64 and 1.71, so it has no Abbe number.", "Sunlight (AM1.5G) offers 24.9 mA/cm² above the band gap of 1.62 eV, of which a film 500 nm thick on a mirror, with no reflection at its front, absorbs 24.6. With only the radiative loss of a perfect absorber with that gap, the film's efficiency would be 29.9%.", "The shift exceeds the gap that it corrects, so the strength of the absorption near the edge is uncertain. In a magnet one shift for all transitions is crude, and those within an ion's own shell, which colour many such crystals, are missing. If p, d or f levels of Ir form a band edge, spin–orbit coupling mixes them, which can brighten a weak or forbidden transition, though not one that parity forbids. r²SCAN misplaces the f levels of Eu, so the transitions from or to them are unreliable."]}, "run_times": {"this_property": ["HSE06 single point with band energies (9 atoms, 4×4×4 k-mesh, bands at 2 k-points, spin-polarised): 26 s on 16 vCPUs (Intel Xeon).", "r²SCAN single point with independent-particle optics (9 atoms, 1,024 k-points, 66 bands, k·p interpolation between the k-points, spin-polarised): 47 s on 4 vCPUs (Intel Xeon).", "r²SCAN single point with independent-particle optics (9 atoms, 1,024 k-points, 1 k-point for the optics, 28 empty bands, spin-polarised): 39 s on 4 vCPUs (Intel Xeon).", "Together these used 13 vCPU-minutes."]}}